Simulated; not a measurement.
{"formula": "Au3SnP7", "space_group": "P2_1/m", "property": "quasiparticle band gap", "method": {"name": "G₀W₀ from HSE06, without phonons or spin–orbit coupling, but for the values that name the coupling", "program": "dft", "known_error": "In our tests on six crystals whose gaps in r²SCAN are too narrow to start from, G₀W₀ from HSE06 without spin–orbit coupling was 0.1 to 0.5 eV wider than the measured gap."}, "notes": ["For the gap with spin–orbit coupling, each band edge is moved as the coupling moves it in r²SCAN.", "The DFT code gives the quasiparticle levels, and our own scripts extrapolate them in plane waves and k-points and interpolate them onto a denser mesh of k-points.", "Coordinates of k are in the reciprocal axes of the conventional cell."], "structure": {"cell": {"a": 6.331, "b": 11.06, "c": 6.449, "beta": 108.72}, "sites": [["Au", "2e", 0.0715, 0.25, 0.3157], ["Au", "4f", 0.3146, 0.6, 0.6881], ["Sn", "2e", 0.69, 0.25, 0.9585], ["P", "2e", 0.2635, 0.25, 0.7146], ["P", "4f", 0.1653, 0.0788, 0.8337], ["P", "4f", 0.2004, 0.5882, 0.2908], ["P", "4f", 0.2812, 0.0917, 0.195]], "relaxed_in": "r²SCAN", "starting_structure": "a calculated one from the Materials Project"}, "values": {"band_gap_eV": 0.47, "gap_type": "indirect", "valence_top_at": "near k = (0.5, 0, −0.36)", "conduction_bottom_at": "zone-boundary point k = (0, 0, 0.5)", "least_direct_gap_eV": 0.75, "least_direct_gap_at": "near k = (0.29, 0, 0.37)", "numerical_error_eV": 0.07, "quasiparticle_weight_at_valence_top": 0.78, "quasiparticle_weight_at_conduction_bottom": 0.8, "gap_between_the_same_states_in_HSE06_eV": 0.48, "gap_between_the_same_states_with_bare_exchange_eV": 4.8, "band_gap_with_spin_orbit_eV": 0.48, "least_direct_gap_with_spin_orbit_eV": 0.77}, "ground_state": {"method": "r²SCAN", "program": "dft", "energy_above_hull_meV_per_atom": 0, "band_gap_eV": 0.12, "band_gap_with_spin_orbit_eV": 0.14, "magnetic_order": "none"}, "notes_on_the_results": {"notes": ["On 16 k-points, with the screening and the empty bands cut off at 100 eV, G₀W₀'s gap is an unconverged 0.38 eV. Extrapolating the mesh, from 8 and 16 points, changes that by −0.01 eV. Extrapolating the basis, by runs with harder PAW files and cutoffs of up to 260 eV on a coarser mesh, and by a remainder that is fitted to higher cutoffs in small cells, changes it by +0.10 eV. An edge lies between the mesh's points, where the correction is interpolated. The numerical error is about ±0.07 eV, mostly from the basis.", "Spin–orbit coupling changes r²SCAN's gap by under 0.02 eV.", "With the coupling, r²SCAN's least direct gap is 0.43 eV. Its bands are taken not to be inverted, since the states on the gap's two sides don't exchange their weights on the elements."]}, "run_times": {"this_property": ["G₀W₀@HSE06 quasiparticle energies with their ground state, 3 runs (22 atoms): from 47 s (3 k-points, 1,159 bands, 105 eV screening cutoff) to 68 s (3 k-points, 2,172 bands, 165 eV screening cutoff) on 16 vCPUs, summing to 3.0 min.", "G₀W₀@HSE06 quasiparticle energies with their ground state, 2 runs (22 atoms): 84 s (3 k-points, 4,185 bands, 260 eV screening cutoff) and 98 s (16 k-points, 1,077 bands, 100 eV screening cutoff) on 60 vCPUs (AMD EPYC).", "G₀W₀@HSE06 quasiparticle energies with their ground state (22 atoms, 3 k-points, 1,077 bands, 100 eV screening cutoff): 52 s on 4 vCPUs (AMD EPYC).", "r²SCAN single point with band energies (22 atoms, 48 k-points, bands at 9 k-points): 19 s on 4 vCPUs (AMD EPYC 9R45).", "r²SCAN single point with band energies, 2 runs (22 atoms): 7 s (40 k-points, bands at 9 k-points) and 9 s (48 k-points, bands at 4 k-points) on 16 vCPUs (AMD EPYC).", "r²SCAN+SOC single point with band energies, 2 runs (22 atoms, 40 k-points): 27 s (bands at 9 k-points) and 54 s (with a search for the band edges over many further k-points) on 16 vCPUs (AMD EPYC).", "Together these used 4.3 vCPU-hours."]}}